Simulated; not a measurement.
{"formula": "C12H8Cl2N2O2Os", "space_group": "Pc", "property": "Mössbauer parameters", "of": {"nucleus": "189Os"}, "method": {"name": "r²SCAN+rVV10", "program": "dft", "known_error": "These runs use's own PAW data, which differ from the ground state's."}, "notes": ["The parameters are for atoms at rest. Velocities are for the γ ray of 36.2 keV. The coupling is eQVzz, for the ground level's tabulated quadrupole moment Q of +860 mb (Stone, IAEA, INDC(NDS)-0833, 2021).", "The isomer shift is against a source of ¹⁸⁹Ir, from the density at the nucleus by a straight line that is fitted to the measured shifts of 5 sites. So few sites, none of them in an alloy, make the known error itself unsure, and three of them are complex ions, which we calculated in salts of our own choice. We haven't compared this nucleus's calculated couplings with measured ones.", "Spin–orbit coupling is left out, which can move the gradients at and beside Os. In our tests it moved some heavy elements' by next to nothing, and Bi's in Bi₂Se₃ by over half.", "The remaining notes are on the crystal's structure and ground state.", "In a crystal of molecules, the gap in r²SCAN+rVV10 was typically 35 to 45% narrower than by G₀W₀ in our tests."], "values": {"sites": {"Os": {"isomer_shift_mm_per_s": 0.22, "quadrupole_coupling_mm_per_s": 26.09, "Vzz_1e21_V_per_m2": 36.6, "asymmetry": 0.07, "Vzz_axis": "at 90° to its shortest bond (to C)"}}}, "structure": {"cell": {"a": 8.1, "b": 6.789, "c": 12.966, "beta": 113.48}, "sites": [["N", "2a", 0, 0.0604, 0], ["N", "2a", 0.0127, 0.3949, 0.8987], ["H", "2a", 0.1355, 0.1698, 0.6045], ["H", "2a", 0.165, 0.3873, 0.3664], ["H", "2a", 0.55, 0.1148, 0.8725], ["H", "2a", 0.5602, 0.3808, 0.8019], ["H", "2a", 0.5596, 0.1941, 0.4717], ["H", "2a", 0.5928, 0.3064, 0.2196], ["H", "2a", 0.8614, 0.3414, 0.5929], ["H", "2a", 0.9057, 0.1878, 0.2492], ["Os", "2a", 0.231, 0.2175, 0.0056], ["C", "2a", 0.0046, 0.109, 0.5543], ["C", "2a", 0.03, 0.4357, 0.351], ["C", "2a", 0.3971, 0.0388, 0.0993], ["C", "2a", 0.4174, 0.3721, 1.0017], ["C", "2a", 0.6788, 0.052, 0.9251], ["C", "2a", 0.6841, 0.1229, 0.4813], ["C", "2a", 0.6931, 0.4334, 0.8156], ["C", "2a", 0.7121, 0.3902, 0.268], ["C", "2a", 0.8389, 0.1421, 0.9361], ["C", "2a", 0.8458, 0.3278, 0.881], ["C", "2a", 0.8496, 0.2045, 0.5476], ["C", "2a", 0.8826, 0.3243, 0.2845], ["O", "2a", 0.4967, 0.076, 0.6566], ["O", "2a", 0.5334, 0.4684, 0.9996], ["Cl", "2a", 0.2025, 0.0428, 0.8379], ["Cl", "2a", 0.2103, 0.4064, 0.1573]], "relaxed_in": "r²SCAN+rVV10", "starting_structure": "a measured one from the Crystallography Open Database"}, "ground_state": {"method": "r²SCAN+rVV10", "program": "dft", "energy_above_hull_meV_per_atom": 218, "magnetic_order": "none"}, "notes_on_the_results": {"notes": ["By Löwdin's projections in the DFT code, Os's d orbitals hold 6.61 electrons, and dxy + dx²−y² − (dxz + dyz)/2 − dz² is −0.11, with z along the axis of Vzz. These counts move charge from anions to cations, so they compare only between sites with like neighbours, and to about 0.03 electron. A positive imbalance makes Vzz more positive, but uneven p orbitals, which aren't counted, often outweigh it."]}, "run_times": {"this_property": ["r²SCAN+rVV10 single point with electric field gradients (54 atoms, 60 k-points): 74 s on 4 vCPUs (Intel Xeon).", "r²SCAN+rVV10 single point (54 atoms, 60 k-points): 60 s on 16 vCPUs (Intel Xeon).", "Together these used 21 vCPU-minutes."]}}